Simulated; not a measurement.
{"formula": "PdGa", "space_group": "P2_13", "property": "sound speeds, the Debye temperature, and rough estimates of the thermal conductivity", "method": {"name": "Christoffel's equation for sound, starting from the crystal as relaxed in optB86b-vdW", "program": "VASP 6.6.1", "run_in": "optB86b-vdW", "by_quantity": ["Debye temperature, longitudinal speed of sound, transverse speed of sound: optB86b-vdW, from the elastic constants"], "in_general": "The elastic constants, from strained cells in the ground state's own method, give the speeds and the Debye temperature. Cahill's model gives the conductivity of a glass, and Slack's formula a rough one for the crystal, with no scattering calculated and the anharmonicity guessed from Poisson's ratio. In our test on 51 measured crystals, with r²SCAN's elastic constants, Slack's was typically off by a factor of 2.6, either way. The ground state's own program gives the stresses. Our own scripts fit the elastic constants to them, and apply the published formulas."}, "structure": {"cell": {"a": 4.923}, "sites": [["Pd", "4a", 0.3577, 0.3577, 0.3577], ["Ga", "4a", 0.657, 0.657, 0.657]], "relaxed_in": "optB86b-vdW", "starting_structure": "a measured one from the Crystallography Open Database"}, "values": {"longitudinal_sound_speed_of_a_polycrystal_in_km/s": 4.64, "shear_sound_speed_of_a_polycrystal_in_km/s": 2.34, "Debye_mean_of_the_sound_speeds_in_km/s": 2.62, "highest_sound_speed_in_any_direction_in_km/s": 4.69, "lowest_sound_speed_in_any_direction_in_km/s": 2.29, "acoustic_impedance_of_a_polycrystal_in_MRayl": 45.5, "Debye_temperature_from_the_elastic_constants_in_K": 317, "least_lattice_thermal_conductivity_at_300_K_by_Cahill's_model_in_W/(m_K)": 0.78, "lattice_thermal_conductivity_at_300_K_by_Slack's_formula_in_W/(m_K)": null}, "notes_on_the_results": {"notes": ["Sound, from the elastic constants by VASP's optB86b-vdW: in a polycrystal 4.64 km/s lengthwise and 2.34 in shear, from a bulk modulus of 140 GPa, a shear modulus of 53.6 GPa and a density of 9.80 g/cm³. Its acoustic impedance is 45.5 MRayl.", "The three waves' speeds in km/s are 4.69, 2.29 and 2.29 along a. Over all directions they range from 2.29 to 4.69.", "Debye temperature: 317 K, from a mean speed of 2.62 km/s, which is over the single crystal's directions and weights the slowest waves most.", "Cahill's model gives 0.78 W/(m K) at 300 K for the conductivity that its lattice would have as a glass, which is roughly the least that it could have.", "In optB86b-vdW it is a metal, whose electrons carry and scatter heat, so Slack's estimate is left out."]}, "run_times": {"this_calculation": ["The learned potential PET-OMat, finite-difference Hessian to precondition DFT's relaxation, 2 runs (8 atoms): 12 s each on 4 vCPUs (AMD EPYC).", "VASP, optB86b-vdW relaxation in a fixed cell for the elastic constants, 2 runs (8 atoms, 14×14×14 k-mesh, 3 steps): 64 to 67 min each on 16 vCPUs.", "Together these used 35 vCPU-hours."]}}